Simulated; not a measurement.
{"formula": "KAg2GaF6", "space_group": "P2_1/c", "property": "band gap", "method": {"name": "HSE06, without phonons or spin–orbit coupling, but for the values that name the coupling", "program": "dft", "known_error": "In our tests on 80 compounds of Cu or Ag, HSE06 missed the measured gap by 0.35 eV on average, and was usually too narrow."}, "notes": ["Coordinates of k are in the reciprocal axes of the conventional cell."], "structure": {"cell": {"a": 5.789, "b": 6.153, "c": 9.985, "beta": 124.43}, "sites": [["K", "2a", 0, 0, 0], ["Ag", "4e", 0.2226, 0.0464, 0.739], ["Ga", "2d", 0.5, 0, 0.5], ["F", "4e", 0.1927, 0.1588, 0.4637], ["F", "4e", 0.2565, 0.745, 0.8995], ["F", "4e", 0.418, 0.0965, 0.2958]], "relaxed_in": "r²SCAN", "starting_structure": "a calculated one from the Alexandria database"}, "values": {"band_gap_eV": 3.99, "gap_type": "indirect", "valence_top_at": "zone-boundary point k = (0.5, 0, 0)", "conduction_bottom_at": "Γ", "least_direct_gap_eV": 4.09, "least_direct_gap_at": "Γ", "band_gap_with_spin_orbit_eV": 3.92}, "ground_state": {"method": "r²SCAN", "program": "dft", "energy_above_hull_meV_per_atom": 17, "band_gap_eV": 2.47, "magnetic_order": "none"}, "notes_on_the_results": {"notes": ["The gap with spin–orbit coupling is HSE06's, less the 0.07 eV that the coupling takes from the gap in r²SCAN on this structure."]}, "run_times": {"this_property": ["HSE06 single point with band energies (20 atoms, 36 k-points, bands at 7 k-points): 74 s on 16 vCPUs (Intel Xeon).", "r²SCAN+SOC single point with band energies (20 atoms, 36 k-points, with a search for the band edges over many further k-points): 28 s on 16 vCPUs (Intel Xeon).", "Together these used 27 vCPU-minutes.", "Of these, the runs added for a study of the band edges with spin–orbit coupling (methods run: r²SCAN+SOC) used 7.5 vCPU-minutes.", "A calculation may also rest on runs that weren't added for it."]}}